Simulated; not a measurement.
{"series": "XPS lines: Impurities in place of O at interface 1, in a stack of amorphous SiO₂ between Mo(110) electrodes with 1.8 more O per nm², by the element", "what_changes": "the element. The atom with the hole differs too, as each member says", "about": "These values are gathered from the members' own records, and the series may have further members that aren't given here. A pair of members is compared in the methods that have both. The methods disagree on it if two put it in opposite orders, each by more than any stated margin, and it's otherwise too close to tell if one is within that margin. Signs are counted likewise. A percentage is null where the mean size is within the margin. Agreement between methods doesn't show that they're right.", "quantities": [{"quantity": "the change that the defect makes in an atom's Mo 3d binding energy, in eV", "methods_and_checks": ["XPS binding energies by ΔSCF in VASP 6.6.1, with plane waves to 420 eV and PAW potentials, in the meta-GGA r²SCAN, the meta-GGA LAK and the GGA PBEsol, each self-consistent. A binding energy is the total energy with one core electron taken from one atom, less the ground state's, with the atoms held. The valence electrons relax about the hole. The hole is spherical and has no spin, and the other core electrons are frozen, so there are no multiplets, spin–orbit splittings, satellites or widths. The structures were relaxed beforehand in our DFT code's r²SCAN. The runs have the one k-point (¼, ¼, 0), 0.2 eV of Gaussian smearing and no spin. The electron goes to the Fermi level, so the cell stays neutral. The hole's periodic images are removed by this study's own model of a Gaussian charge between grounded plates, with the oxide's calculated optical permittivity. The metal's electrons screen the hole, partly on its own atom, whose gain is counted in the bands within about 1 eV of the Fermi level. Holes are made only in the metal and within about 5.5 Å of it, since in so small a cell a further one and its images can pull the oxide's conduction band down to the Fermi level. The defect has the lowest form that a search found near its site, from starts that were built by rule or proposed by learned potentials. It's named as it was built, and its bonds show what it became. Only a few of the added and near atoms have a hole. Most near ones were picked for a bond to an added atom or for the largest change of their potential in our DFT code, so they aren't typical. The Fermi level sets its charge. Its own images are removed by that model too, with the static permittivity and a charge that is fitted to the far atoms' levels. Each binding energy is calculated as a difference from the same line in a gas, and put on an absolute scale by the measured Mo 3d₅/₂ at 233.9 eV in Mo(C₅H₅)₂H₂ (as given in Wiebelhaus, Inorg. Chem.). A shift uses no measured value. Against measurements, this study's HSE06 values (r²SCAN's at metals) were off on average by 0.32 eV (28.4%) in 55 shifts of atoms at interfaces or defects (with the right sign in 50 of the 51 of 0.3 eV or more), 0.33 eV (12.1%) in 16 shifts between layers (with the right sign in 16 of the 16 of 0.3 eV or more) and 0.42 eV (42% of a typical shift of 1 eV) in 38 lines counted from another element's or from a metal's Fermi level. Our marks are 25% with nine right signs in ten for each of the first two groups, and 0.5 eV for the third. By those, the first misses. Without GeO₂'s values, whose miss led us to change Ge's PAW file, the first group was 0.29 eV (26.6%) off, and the first misses. 49 more measured values have no calculated one. A measured peak's assignment to a bonding is itself often inferred, and some were measured on another shell, as Ga's and Ge's 3d. As a test of the frozen core, HSE06's shifts between gas molecules were set against all-electron ΔSCF in PySCF: Mo 3d was, in one shift, 0.33 eV (7%) too large. Each value is one atom's, in one small model, and atoms of one bonding differ by a few tenths of an eV in a glass. The core is frozen but for the hole."], "members": [{"member": "C in place of O (built at O193), 1.4 Å outside the electrode's outer plane at interface 1: Mo72, bonded to the added C, with bonds to eight Mo, one C and one Si", "r²SCAN": -0.24, "LAK": -0.22, "PBEsol": -0.25}, {"member": "Cl in place of O (built at O193), 2.0 Å into the amorphous SiO₂ from the electrode's outer plane at interface 1: Mo79, 3.9 Å from the defect's centre, with bonds to ten Mo, one O and one Si", "note": "With the defect, Cl211 lies 2.2 Å from the site of O193, on which it was put; 8 bonds beyond the defect's own atoms have formed or broken, so the changes include a rearrangement of the stack.", "r²SCAN": 0.12, "LAK": 0.11, "PBEsol": 0.14}, {"member": "N in place of O (built at O193), 1.5 Å outside the electrode's outer plane at interface 1: Mo72, bonded to the added N, with bonds to eight Mo, one N and one Si", "r²SCAN": -0.16, "LAK": -0.14, "PBEsol": -0.16}], "agreement": {"margin": 0.1, "all methods": {"on_each_member's_sign": {"agree": 3, "disagree": 0}, "on_each_pair's_order": {"agree": 2, "disagree": 0, "too_close_to_tell": 1}}, "LAK against r²SCAN": {"on_each_member's_sign": {"agree": 3, "disagree": 0}, "on_each_pair's_order": {"agree": 2, "disagree": 0, "too_close_to_tell": 1}, "mean_difference": 0.01, "mean_absolute_difference_as_percent_of_the_mean_size": 9.6, "mean_absolute_difference_in_changes_between_members_as_percent_of_their_mean_size": 8.3}, "PBEsol against r²SCAN": {"on_each_member's_sign": {"agree": 3, "disagree": 0}, "on_each_pair's_order": {"agree": 2, "disagree": 0, "too_close_to_tell": 1}, "mean_difference": 0.00333, "mean_absolute_difference_as_percent_of_the_mean_size": 5.8, "mean_absolute_difference_in_changes_between_members_as_percent_of_their_mean_size": 8.3}}}, {"quantity": "the change that the defect makes in an atom's O 1s binding energy, in eV", "methods_and_checks": ["XPS binding energies by ΔSCF in VASP 6.6.1, with plane waves to 420 eV and PAW potentials, in the meta-GGA r²SCAN, the meta-GGA LAK and the GGA PBEsol, each self-consistent. A binding energy is the total energy with one core electron taken from one atom, less the ground state's, with the atoms held. The valence electrons relax about the hole. The hole is spherical and has no spin, and the other core electrons are frozen, so there are no multiplets, spin–orbit splittings, satellites or widths. The structures were relaxed beforehand in our DFT code's r²SCAN. The runs have the one k-point (¼, ¼, 0), 0.2 eV of Gaussian smearing and no spin. The electron goes to the Fermi level, so the cell stays neutral. The hole's periodic images are removed by this study's own model of a Gaussian charge between grounded plates, with the oxide's calculated optical permittivity. The metal's electrons screen the hole, partly on its own atom, whose gain is counted in the bands within about 1 eV of the Fermi level. Holes are made only in the metal and within about 5.5 Å of it, since in so small a cell a further one and its images can pull the oxide's conduction band down to the Fermi level. The defect has the lowest form that a search found near its site, from starts that were built by rule or proposed by learned potentials. It's named as it was built, and its bonds show what it became. Only a few of the added and near atoms have a hole. Most near ones were picked for a bond to an added atom or for the largest change of their potential in our DFT code, so they aren't typical. The Fermi level sets its charge. Its own images are removed by that model too, with the static permittivity and a charge that is fitted to the far atoms' levels. Each binding energy is calculated as a difference from the same line in a gas, and put on an absolute scale by the measured O 1s at 539.9 eV in H₂O (as given in Huang, J. Chem. Theory Comput., 20, 7990, 2024). A shift uses no measured value. Against measurements, this study's HSE06 values (r²SCAN's at metals) were off on average by 0.32 eV (28.4%) in 55 shifts of atoms at interfaces or defects (with the right sign in 50 of the 51 of 0.3 eV or more), 0.33 eV (12.1%) in 16 shifts between layers (with the right sign in 16 of the 16 of 0.3 eV or more) and 0.42 eV (42% of a typical shift of 1 eV) in 38 lines counted from another element's or from a metal's Fermi level. Our marks are 25% with nine right signs in ten for each of the first two groups, and 0.5 eV for the third. By those, the first misses. Without GeO₂'s values, whose miss led us to change Ge's PAW file, the first group was 0.29 eV (26.6%) off, and the first misses. 49 more measured values have no calculated one. A measured peak's assignment to a bonding is itself often inferred, and some were measured on another shell, as Ga's and Ge's 3d. Of the shifts in the first two groups, O's 12 were 0.50 eV (32.1%) off. As a test of the frozen core, HSE06's shifts between gas molecules were set against all-electron ΔSCF in PySCF: O 1s was, on average over 15 shifts, 0.02 eV (1%) off. Each value is one atom's, in one small model, and atoms of one bonding differ by a few tenths of an eV in a glass. The core is frozen but for the hole."], "members": [{"member": "C in place of O (built at O193), 1.4 Å outside the electrode's outer plane at interface 1: O190, 2.9 Å from the defect's centre, with bonds to two Si", "r²SCAN": -0.55, "LAK": -0.55, "PBEsol": -0.53}, {"member": "Cl in place of O (built at O193), 2.0 Å into the amorphous SiO₂ from the electrode's outer plane at interface 1: O190, 3.6 Å from the defect's centre, with bonds to two Si", "note": "With the defect, Cl211 lies 2.2 Å from the site of O193, on which it was put; 8 bonds beyond the defect's own atoms have formed or broken, so the changes include a rearrangement of the stack. In PBEsol the far atoms' levels show under 40% of the charge of the hole on O190 with the defect, so its line is less sure.", "r²SCAN": -1.24, "LAK": -1.31, "PBEsol": -1.12}, {"member": "N in place of O (built at O193), 1.5 Å outside the electrode's outer plane at interface 1: O190, 2.8 Å from the defect's centre, with bonds to two Si", "r²SCAN": -0.3, "LAK": -0.3, "PBEsol": -0.28}], "agreement": {"margin": 0.1, "all methods": {"on_each_member's_sign": {"agree": 3, "disagree": 0}, "on_each_pair's_order": {"agree": 3, "disagree": 0}}, "LAK against r²SCAN": {"on_each_member's_sign": {"agree": 3, "disagree": 0}, "on_each_pair's_order": {"agree": 3, "disagree": 0}, "mean_difference": -0.0233, "mean_absolute_difference_as_percent_of_the_mean_size": 3.3, "mean_absolute_difference_in_changes_between_members_as_percent_of_their_mean_size": 7.4}, "PBEsol against r²SCAN": {"on_each_member's_sign": {"agree": 3, "disagree": 0}, "on_each_pair's_order": {"agree": 3, "disagree": 0}, "mean_difference": 0.0533, "mean_absolute_difference_as_percent_of_the_mean_size": 7.7, "mean_absolute_difference_in_changes_between_members_as_percent_of_their_mean_size": 10.6}}}, {"quantity": "the change that the defect makes in an atom's Si 2p binding energy, in eV", "methods_and_checks": ["XPS binding energies by ΔSCF in VASP 6.6.1, with plane waves to 420 eV and PAW potentials, in the meta-GGA r²SCAN, the meta-GGA LAK and the GGA PBEsol, each self-consistent. A binding energy is the total energy with one core electron taken from one atom, less the ground state's, with the atoms held. The valence electrons relax about the hole. The hole is spherical and has no spin, and the other core electrons are frozen, so there are no multiplets, spin–orbit splittings, satellites or widths. The structures were relaxed beforehand in our DFT code's r²SCAN. The runs have the one k-point (¼, ¼, 0), 0.2 eV of Gaussian smearing and no spin. The electron goes to the Fermi level, so the cell stays neutral. The hole's periodic images are removed by this study's own model of a Gaussian charge between grounded plates, with the oxide's calculated optical permittivity. The metal's electrons screen the hole, partly on its own atom, whose gain is counted in the bands within about 1 eV of the Fermi level. Holes are made only in the metal and within about 5.5 Å of it, since in so small a cell a further one and its images can pull the oxide's conduction band down to the Fermi level. The defect has the lowest form that a search found near its site, from starts that were built by rule or proposed by learned potentials. It's named as it was built, and its bonds show what it became. Only a few of the added and near atoms have a hole. Most near ones were picked for a bond to an added atom or for the largest change of their potential in our DFT code, so they aren't typical. The Fermi level sets its charge. Its own images are removed by that model too, with the static permittivity and a charge that is fitted to the far atoms' levels. Each binding energy is calculated as a difference from the same line in a gas, and put on an absolute scale by the measured Si 2p at 107.3 eV in SiH₄ (as given in Ozaki, arXiv:1607.05544, 2016). A shift uses no measured value. Against measurements, this study's HSE06 values (r²SCAN's at metals) were off on average by 0.32 eV (28.4%) in 55 shifts of atoms at interfaces or defects (with the right sign in 50 of the 51 of 0.3 eV or more), 0.33 eV (12.1%) in 16 shifts between layers (with the right sign in 16 of the 16 of 0.3 eV or more) and 0.42 eV (42% of a typical shift of 1 eV) in 38 lines counted from another element's or from a metal's Fermi level. Our marks are 25% with nine right signs in ten for each of the first two groups, and 0.5 eV for the third. By those, the first misses. Without GeO₂'s values, whose miss led us to change Ge's PAW file, the first group was 0.29 eV (26.6%) off, and the first misses. 49 more measured values have no calculated one. A measured peak's assignment to a bonding is itself often inferred, and some were measured on another shell, as Ga's and Ge's 3d. Of the shifts in the first two groups, Si's 36 were 0.20 eV (10.8%) off. As a test of the frozen core, HSE06's shifts between gas molecules were set against all-electron ΔSCF in PySCF: Si 2p was, on average over 5 shifts, 0.26 eV (12%) too large. Each value is one atom's, in one small model, and atoms of one bonding differ by a few tenths of an eV in a glass. The core is frozen but for the hole."], "members": [{"member": "C in place of O (built at O193), 1.4 Å outside the electrode's outer plane at interface 1: Si175, bonded to the added C, with bonds to three O and one C", "r²SCAN": -0.92, "LAK": -0.94, "PBEsol": -0.85}, {"member": "Cl in place of O (built at O193), 2.0 Å into the amorphous SiO₂ from the electrode's outer plane at interface 1: Si175, 3.3 Å from the defect's centre, with bonds to three Mo and two O", "note": "With the defect, Cl211 lies 2.2 Å from the site of O193, on which it was put; 8 bonds beyond the defect's own atoms have formed or broken, so the changes include a rearrangement of the stack.", "r²SCAN": -2.3, "LAK": -2.43, "PBEsol": -1.97}, {"member": "N in place of O (built at O193), 1.5 Å outside the electrode's outer plane at interface 1: Si175, bonded to the added N, with bonds to three O and one N", "r²SCAN": -0.35, "LAK": -0.36, "PBEsol": -0.32}], "agreement": {"margin": 0.1, "all methods": {"on_each_member's_sign": {"agree": 3, "disagree": 0}, "on_each_pair's_order": {"agree": 3, "disagree": 0}}, "LAK against r²SCAN": {"on_each_member's_sign": {"agree": 3, "disagree": 0}, "on_each_pair's_order": {"agree": 3, "disagree": 0}, "mean_difference": -0.0533, "mean_absolute_difference_as_percent_of_the_mean_size": 4.5, "mean_absolute_difference_in_changes_between_members_as_percent_of_their_mean_size": 6.2}, "PBEsol against r²SCAN": {"on_each_member's_sign": {"agree": 3, "disagree": 0}, "on_each_pair's_order": {"agree": 3, "disagree": 0}, "mean_difference": 0.143, "mean_absolute_difference_as_percent_of_the_mean_size": 12.0, "mean_absolute_difference_in_changes_between_members_as_percent_of_their_mean_size": 15.4}}}]}